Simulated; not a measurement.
{"formula": "La3Cu4Si4", "space_group": "Immm", "property": "plasma frequency and Fermi velocity", "method": {"name": "r²SCAN", "program": "The DFT code and BoltzTraP2 26.3.1", "known_error": "In our tests on 28 metals, its plasma frequencies missed the measured ones by 13% in the median and were mostly too high, most of all in the magnets Fe and FeSn, at 1.7 and 2.6 times the measured."}, "notes": ["BoltzTraP2 interpolated the bands from 1173 irreducible k-points. The sums over the Fermi surface are at 300 K, without spin–orbit coupling. The plasma frequency is Drude's, unscreened. All electrons are taken to have one mean free path λ, which isn't calculated. Correlations that make electrons heavier are left out."], "structure": {"cell": {"a": 4.366, "b": 6.711, "c": 14.359}, "sites": [["La", "2a", 0, 0, 0], ["La", "4j", 0.5, 0, 0.3634], ["Cu", "8l", 0, 0.3176, 0.3389], ["Si", "4h", 0, 0.1775, 0.5], ["Si", "4i", 0, 0, 0.2145]], "relaxed_in": "r²SCAN", "starting_structure": "a guess, made by putting other elements into a known structure and scaling its cell"}, "values": {"plasma_frequency_eV": 2.63, "rms_fermi_velocity_1e5_m_per_s": 4.21, "resistivity_times_mean_free_path_1e-16_ohm_m2": 32.0, "lowest_plasma_frequency_eV": 2.12, "highest_plasma_frequency_eV": 3.35, "resistivity_times_mean_free_path_along_best_axis_1e-16_ohm_m2": 20.8, "resistivity_times_mean_free_path_along_worst_axis_1e-16_ohm_m2": 47.8}, "ground_state": {"method": "r²SCAN", "program": "dft", "energy_above_hull_meV_per_atom": 93, "magnetic_order": "none"}, "notes_on_the_results": {"notes": ["The plasma frequency is 3.35 eV along a, 2.26 along b and 2.12 along c, with a root mean square of 2.63. On their own k-mesh, these sums have 0.29 states per eV and atom at the Fermi level.", "The resistivity times λ is 20.8 × 10⁻¹⁶ Ω m² along a, 40.5 along b and 47.8 along c, with a harmonic mean of 32.0.", "The remaining notes are on the crystal's structure and ground state.", "The crystal lies 93 meV per atom above another structure of this formula, one from Alexandria in space group Immm too but with its atoms arranged differently."]}, "run_times": {"this_property": ["r²SCAN single point with band energies, 7 runs (11 atoms, 240 k-points): from 6 s (bands at 77 k-points) to 37 s (bands at 1,173 k-points) on 16 vCPUs, summing to 2.3 min.", "BoltzTraP2, band interpolation and Boltzmann transport, 4 runs (11 atoms, 5 bands): from 3 s (77 irreducible k-points) to 8 s (1,173 irreducible k-points) on 4 vCPUs (Intel Xeon), summing to 18 s.", "Together these used 38 vCPU-minutes."]}}